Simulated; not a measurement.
{"formula": "Y6Ag5Sb", "space_group": "Immm", "property": "electric field gradients and quadrupole couplings", "method": {"name": "r²SCAN", "program": "dft", "known_error": "In our tests on 74 crystals, 83 quadrupole couplings of various elements lay typically 10% from the measured ones, and within 25% four times in five, though small ones can be far off."}, "notes": ["The gradients are for atoms at rest. Vzz is the tensor's principal value of largest size. A coupling is the size of eQVzz/h, for the isotope's tabulated quadrupole moment Q (Stone, IAEA, INDC(NDS)-0833, 2021). A site's number counts its element's sites in the structure's order.", "Spin–orbit coupling is left out, which can move the gradients at and beside Sb. In our tests it moved some heavy elements' by next to nothing, and Bi's in Bi₂Se₃ by over half."], "caution": "Some of these results are doubtful; see the notes after them.", "structure": {"cell": {"a": 5.134, "b": 7.285, "c": 15.657}, "sites": [["Y", "4g", 0, 0.2452, 0], ["Y", "8l", 0, 0.2518, 0.3314], ["Ag", "2b", 0, 0.5, 0.5], ["Ag", "4i", 0, 0, 0.1662], ["Ag", "4j", 0.5, 0, 0.3229], ["Sb", "2c", 0.5, 0.5, 0]], "relaxed_in": "r²SCAN", "starting_structure": "a calculated one from the Alexandria database"}, "values": {"sites": {"Y1": {"Vzz_1e21_V_per_m2": 1.18, "asymmetry": 0.86}, "Y2": {"Vzz_1e21_V_per_m2": 1.76, "asymmetry": 0.2}, "Ag1": {"Vzz_1e21_V_per_m2": 6.61, "asymmetry": 0.24}, "Ag2": {"Vzz_1e21_V_per_m2": -1.45, "asymmetry": 0.13}, "Ag3": {"Vzz_1e21_V_per_m2": 2.17, "asymmetry": 0.84}, "Sb": {"Vzz_1e21_V_per_m2": -3.25, "asymmetry": 0.62, "Vzz_axis": "along a", "isotope": "121Sb", "quadrupole_coupling_size_MHz": 42.7, "highest_NQR_line_MHz": 12.0}}}, "ground_state": {"method": "r²SCAN", "program": "dft", "energy_above_hull_meV_per_atom": 51, "magnetic_order": "none"}, "notes_on_the_results": {"notes": ["By Löwdin's projections, Sb's p orbital along the axis of Vzz holds 1.35 electrons, and the two across it 1.32 each on average. These counts move charge from anions to cations, so they compare only between sites with like neighbours, and to about 0.03 electron. In our tests an imbalance of under 0.2 electron followed the gradient poorly.", "At Y1, Y2, Ag1, Ag2 and Ag3, a coarser mesh of k-points may change the gradient by up to a quarter, or by 0.04 × 10²¹ V/m² where it is small.", "Where the asymmetry is near 1, Vzz's sign and axis say little."]}, "run_times": {"this_property": ["r²SCAN single point with electric field gradients, 2 runs (12 atoms): 12 s (320 k-points) and 16 s (648 k-points) on 16 vCPUs (AMD EPYC).", "r²SCAN single point (12 atoms, 320 k-points): 16 s on 16 vCPUs (AMD EPYC).", "Together these used 12 vCPU-minutes."]}}